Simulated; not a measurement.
{"formula": "Cs2TiS3", "space_group": "Cmcm", "property": "refractive index and optical absorption", "method": {"name": "r²SCAN+rVV10 by independent particles, moved to HSE06's gap, without excitons, local fields, phonons or spin–orbit coupling", "program": "dft", "known_error": "In our tests on 54 crystals with direct gaps over 1.2 eV, it missed the refractive index measured below the gap by 3% on average, while Abbe numbers were about a quarter too high, and absorption near the edge was often only half the measured."}, "notes": ["The onsets share the error of HSE06's gap. In our tests on 150 semiconductors to which it gave 1 to 4 eV, HSE06 missed the measured gap by 0.3 eV on average, and was up to about 1 eV too narrow in ionic ones.", "Coordinates of k are in the reciprocal axes of the conventional cell.", "The remaining notes are on the crystal's structure and ground state.", "The gap in r²SCAN+rVV10 is typically 20 to 30% too narrow, by our tests."], "values": {"refractive_index_at_long_wavelengths": 2.23, "electronic_permittivity": 4.97, "refractive_index_at_589_nm": 2.56, "refractive_index_at_589_nm_by_polarisation": {"along a": 2.25, "along b": 2.34, "along c": 3.04}, "birefringence_at_long_wavelengths": 0.25, "birefringence_at_589_nm": 0.789, "abbe_number": null, "onset_of_direct_absorption_at_1_per_μm_eV": 2.23, "onset_above_band_gap_eV": 0.0, "onset_of_direct_absorption_at_10_per_μm_eV": 2.3, "direct_absorption_at_589_nm_per_μm": 0, "efficiency_of_an_ideal_solar_cell_0.5_μm_thick_by_direct_absorption_percent": 17.9}, "structure": {"cell": {"a": 12.48, "b": 9.035, "c": 6.523}, "sites": [["Cs", "8g", 0.1552, 0.161, 0.25], ["Ti", "4c", 0, 0.5786, 0.25], ["S", "4c", 0, 0.8253, 0.25], ["S", "8e", 0.3712, 0, 0]], "relaxed_in": "r²SCAN+rVV10", "starting_structure": "a calculated one from the Open Quantum Materials Database"}, "ground_state": {"method": "r²SCAN+rVV10", "program": "dft", "energy_above_hull_meV_per_atom": 0, "magnetic_order": "none"}, "notes_on_the_results": {"notes": ["Every transition is moved up by 0.69 eV, which makes the least direct gap 2.23 eV, as in HSE06. That is also its band gap.", "The transition across r²SCAN+rVV10's least direct gap, at the zone-boundary point k = (1, 0, 0), is weak: its Kane energy 2|p|²/m is 0.95 eV, as a mean over polarisations (0.00 along a, 0.00 along b and 2.9 along c). The first transition at that point whose mean Kane energy is 1 eV or more lies 0.89 eV higher. But absorption is strong just above that gap, so the transition across the least direct gap doesn't describe the edge.", "Some polarisation reaches 1 per μm at 2.23 eV, and at 3.21 eV all of them do, a spread of 0.98 eV. By axis, it is first reached at 2.91 eV along a, 3.21 eV along b and 2.23 eV along c.", "Up to 9 eV, the mean ε₂, smoothed by 0.1 eV, has 5 peaks, of which the lowest in energy and the most prominent are 2.5 at 2.4 eV, 6.1 at 3.9 eV, 4.9 at 5.5 eV and 4.8 at 7.5 eV.", "The mean index doesn't rise from 656 nm to 486, where it is 2.43 and 2.23, so it has no Abbe number.", "Sunlight (AM1.5G) offers 10.2 mA/cm² above the band gap of 2.23 eV, of which a film 500 nm thick on a mirror, with no reflection at its front, absorbs 10.1. With only the radiative loss of a perfect absorber with that gap, a film's efficiency would be 17.9%.", "The remaining notes are on the crystal's structure and ground state.", "The crystal's relaxation began in space group C2/c with 12 atoms in the primitive cell, and ended within 0.03 Å of the higher symmetry of space group Cmcm."]}, "run_times": {"this_property": ["HSE06 single point with band energies (12 atoms, 36 k-points, bands at 1 k-point): 26 s on 16 vCPUs (Intel Xeon).", "r²SCAN+rVV10 single point with independent-particle optics (12 atoms, 50 k-points, 123 bands, k·p interpolation between the k-points): 87 s on 4 vCPUs (Intel Xeon).", "r²SCAN+rVV10 single point with independent-particle optics (12 atoms, 50 k-points, 1 k-point for the optics, 34 empty bands): 46 s on 4 vCPUs (Intel Xeon).", "Together these used 16 vCPU-minutes."]}}